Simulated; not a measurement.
{"title": "Surface group's replacement, on β-Si₃N₄(10-10) with 4.5 NH₂ and 4.5 NH per nm²: aniline replaces a surface NH₂ with NHPh, releasing NH₃", "sort": "surface group's replacement", "process": "Steps of this sort occur in a surface's treatment before or during atomic layer deposition. These molecules and this surface are one of many combinations that were calculated for comparison, and need not be a working process.", "equation": "NH₂* + aniline → NHPh* + NH₃", "notation": "A star marks what is bound to the surface.", "surface": "β-Si₃N₄(10-10) with 4.5 NH₂ and 4.5 NH per nm²", "molecules": ["aniline", "NH₃, ammonia"], "series": [{"series": "on several surfaces: aniline replaces a surface NH₂ with NHPh, releasing NH₃", "what_changes": "the surface", "here": "β-Si₃N₄(10-10) with 4.5 NH₂ and 4.5 NH per nm²"}, {"series": "on β-Si₃N₄(10-10) with 4.5 NH₂ and 4.5 NH per nm²: HY replaces a surface NH₂ with Y, releasing NH₃", "what_changes": "the molecule HY", "here": "aniline"}], "method": {"slab": "The slab was cut from the bulk crystal, with six planes of Si. Its lowest layers are held at the bulk's places, and their cut bonds are capped with H. Its top was annealed with the learned potential PET-MAD-S 1.6, and r²SCAN+rVV10 then chose among several forms. The cell has r²SCAN+rVV10's own lattice constants. For this record DFT relaxed all but the 48 held atoms of the slab's 120 (Si₃₆N₅₄H₃₀), in a periodic cell of 11.56 by 11.56 Å at 98° (1.32 nm²) that is 25 Å high. Any DFT that went into making the slab beforehand, as for its lattice constants, was done in our DFT code, another plane-wave PAW code.", "dft": "Plane-wave PAW DFT in VASP 6.6.1, with a cutoff of 500 eV, the Γ point alone, Gaussian smearing of 0.01 eV and a dipole correction. Each gas is one molecule in a box, at the same cutoff. The PAW datasets are VASP's C_GW_new, H_GW, N_GW_new and Si, whose projectors are applied in real space on slabs. Structures were converged on r²SCAN+rVV10's own forces, to 0.03 eV/Å unless a doubt says otherwise, by our optimiser, in which a learned potential only chooses the next point. Each energy is then a single point from a fresh start, with its total moment held at a whole number. Where a closed shell on a slab had orbitals that polarise easily, or a narrow gap, a start with opposed moments was tried too, and a triplet if that won, if the gap was narrow or, in r²SCAN+rVV10, if one atom had filled and empty levels close together. A molecule with a small gap was tried at other total moments. Other methods began from r²SCAN+rVV10's moments, and on a slab kept an open shell's total. The lowest state is given, and that search can miss a lower one. The values in HSE06-D3(BJ), rev-vdW-DF2 and RPBE are such single points on r²SCAN+rVV10's structures, and not those methods' own minima or saddles. RPBE has no dispersion term, so can put a state that dispersion binds, as it does a large adsorbed molecule, far too high. The values on a finer k-mesh are single points on the same structures. Short launches in RPBE start each run, seed its spins, and print the charges of r²SCAN+rVV10's orbitals, which they then hold still. Their energies and forces, of which VASP can warn, aren't used.", "search": "Paths were searched with the potential PET-MAD (PET-MAD-S 1.6, learned from r²SCAN without spin), with D3(BJ) added. From 2 choices of reacting atoms it relaxed 204 poses with the bonds half made, tried to climb from 31 of them to saddles, and drove the bonds from 20 other starts, and found 36 paths, repeats included. The choices were of these sorts: in place of an NH₂ bonded to one Si, with the molecule's hydrogen going straight to the NH₂; in place of an NH₂ bonded to one Si, with the molecule's proton passed on by an NH₂ bonded to one Si. A second learned potential made 149 further searches for saddles and relaxed 200 poses of the adsorbed gas. 6 of the lowest paths were then tried in DFT. The record gives one that runs downhill from the gas if there is one, and otherwise the lowest, preferring those without side reactions. Each saddle has a negative curvature in DFT, and was followed down on both sides. A lower path, or another reaction altogether, may exist. Any barrier between the gas and the path's start wasn't searched for in DFT.", "clusters": "A value “on a cluster” is the slab's in HSE06-D3(BJ), plus the named method's less HSE06-D3(BJ)'s on C6H15N5Si, which is cut from each structure around the reacting atoms, with H on its 6 cut bonds. A gas is its own cluster. Those runs are PySCF's, all-electron and scalar-relativistic (X2C), with density fitting and no counterpoise correction. The functionals are in x2c-TZVPPall with added diffuse functions, and the VV10 and rVV10 terms are evaluated on densities that were converged without them. Whatever the cluster leaves out, such as most of a molecule's binding by dispersion, stays the hybrid's. As a test of the cut, the change from r²SCAN+rVV10 to HSE06-D3(BJ) in the barrier differs by 0.05 eV between cluster and slab, or 3% of that value. In six other cases, ωB97M-V's values on a cluster lay a mean 0.07 eV (6%) from its values on the whole slab in our DFT code, mostly binding more, and 0.19 eV (25%) for one adsorption.", "zero_point_terms": "They are harmonic, from the vibrations of 11 atoms at and around the reacting bonds, with all the others held. Each is for r²SCAN+rVV10's own states, and needn't suit a method whose value is between others. None is given for a value whose free molecule isn't wholly among those atoms. DFT's are from central differences of 0.03 Å, which soften the turning of an X–H, so that a free H₂'s or HF's reads up to about 200i cm⁻¹. "}, "known_errors": ["This sort of step hasn't been checked against measurements. Where 17 of our saddles' energies from the gas were set against experiments, mostly for small molecules on silicon and metals, r²SCAN+rVV10 was off by 0.38 eV on average (70% of their mean size), and too low in 16. On the same structures the error was 0.30 eV (55%) in rev-vdW-DF2, 0.28 eV (51%) in RPBE. These checks, and any counts of repeated searches, are from calculations in our DFT code, another code. On our DFT code's structures for 81 cases, VASP's barriers and energies differed from that code's by a mean 0.016 eV in r²SCAN+rVV10 (1.4% of their mean size), by 0.009 eV or less in HSE06-D3(BJ) and RPBE (under 1%), and by 0.031 eV in rev-vdW-DF2 (3%). In the 38 quickest of 64 cases that were repeated whole, r²SCAN+rVV10's values differed by a median 0.013 eV (1%). But three of those searches ended with another path or site, and had values up to fourfold, or 1.5 eV, apart.", "In 97 random steps of this kind, searched with one potential, a second search with twice the tries found a path more than 0.1 eV lower, or one with no barrier, in 16, where barriers averaged 0.9 eV. Three slower ones hadn't ended, and neither search can find a mechanism that wasn't among its routes.", "In our DFT code, a finer k-mesh moved barriers and reaction energies by under 0.01 eV on average (under 1%), and by 0.17 eV at most.", "Energies are electronic ones, extrapolated to no smearing, with no zero-point, thermal or entropy terms and no spin–orbit coupling. They hold for this slab and coverage, and the slab's size wasn't varied for this case."], "reacting_bonds": {"site_and_mechanism": "in place of an NH₂ bonded to one Si, with the molecule's hydrogen going straight to the NH₂", "bonds_to_form": ["H128–N103", "Si79–N121"], "bonds_to_break": ["N121–H128"], "bonds_free_to_break_or_stay": ["Si79–N103"]}, "outcome": "Two saddles were found on the path.", "values": [{"quantity": "barrier", "definition": "The energy of saddle 2 less that of the adsorbed complex. It's the path's largest rise from a minimum to a later saddle. The path itself starts 0.09 eV above the latter, and no barrier between those two was calculated.", "eV": {"r²SCAN+rVV10": 1.73, "HSE06-D3(BJ)": 1.8, "rev-vdW-DF2": 1.6, "RPBE": 1.99, "ωB97M-V on a cluster": 1.78, "r²SCAN+rVV10 on a finer k-mesh": 1.73}, "agreement": "The slab's 3 methods with dispersion span 0.20 eV, or 12% of r²SCAN+rVV10's value.", "zero_point_term_to_add_eV": {"r²SCAN+rVV10": -0.01}}, {"quantity": "saddle's energy from the gas", "definition": "The energy of saddle 2 less that of the reactants apart. It's negative where the saddle lies below the gas's level.", "eV": {"r²SCAN+rVV10": 0.86, "HSE06-D3(BJ)": 0.83, "rev-vdW-DF2": 0.78, "RPBE": 2.12, "ωB97M-V on a cluster": 0.85, "r²SCAN+rVV10 on a finer k-mesh": 0.86}, "agreement": "The slab's 3 methods with dispersion agree on the sign, and span 0.08 eV, or 9% of r²SCAN+rVV10's value. RPBE, without dispersion, has the same sign as r²SCAN+rVV10."}, {"quantity": "reverse barrier", "definition": "The energy of saddle 2 less that of the path's end. It's the largest such rise on the way back from the path's end.", "eV": {"r²SCAN+rVV10": 1.28, "HSE06-D3(BJ)": 1.35, "rev-vdW-DF2": 1.18, "RPBE": 1.68, "ωB97M-V on a cluster": 1.34, "r²SCAN+rVV10 on a finer k-mesh": 1.28}, "agreement": "The slab's 3 methods with dispersion span 0.17 eV, or 13% of r²SCAN+rVV10's value.", "zero_point_term_to_add_eV": {"r²SCAN+rVV10": 0.04}}, {"quantity": "largest rise", "definition": "Each method's own largest rise from one state to a later one, between the reactants and the products, among the states that it calculated. In r²SCAN+rVV10 it's from the adsorbed complex to saddle 2.", "eV": {"r²SCAN+rVV10": 1.73, "HSE06-D3(BJ)": 1.8, "rev-vdW-DF2": 1.6, "RPBE": 2.12, "ωB97M-V on a cluster": 1.78, "r²SCAN+rVV10 on a finer k-mesh": 1.73}, "agreement": "The slab's 3 methods with dispersion span 0.20 eV, or 12% of r²SCAN+rVV10's value.", "zero_point_term_to_add_eV": {"r²SCAN+rVV10": -0.01}}, {"quantity": "adsorption energy", "definition": "The energy of the adsorbed complex less that of the reactants apart. It's negative where the gas binds, before it reacts. Only places near the reacting sites were searched.", "eV": {"r²SCAN+rVV10": -0.86, "HSE06-D3(BJ)": -0.96, "rev-vdW-DF2": -0.82, "RPBE": 0.12, "ωB97M-V on a cluster": -0.94, "r²SCAN+rVV10 on a finer k-mesh": -0.87}, "agreement": "The slab's 3 methods with dispersion agree on the sign, and span 0.14 eV, or 16% of r²SCAN+rVV10's value. RPBE, without dispersion, has the opposite sign to r²SCAN+rVV10."}, {"quantity": "reaction energy", "definition": "The energy of the products apart less that of the reactants apart. It's negative where the step releases energy. The surface after was relaxed from this path's end, and may not be in its lowest form.", "eV": {"r²SCAN+rVV10": -0.05, "HSE06-D3(BJ)": -0.14, "rev-vdW-DF2": -0.03, "RPBE": 0.52, "ωB97M-V on a cluster": -0.13, "r²SCAN+rVV10 on a finer k-mesh": -0.05}, "agreement": "The slab's 3 methods with dispersion agree on the sign, and span 0.11 eV. RPBE, without dispersion, has the opposite sign to r²SCAN+rVV10."}, {"quantity": "reaction energy to the lowest product found", "definition": "The same equation's energy, to the lowest product of a separate search over sites and conformers, which a learned potential proposed and DFT relaxed. No path to that product was calculated. This case's series take this value. Its route or site, before it relaxed: in place of an NH₂ bonded to one Si, with the molecule's proton passed on by an NH₂ bonded to one Si. In it Si79 is bonded to N65, N67, N69 and N121; N105 is bonded to H128, H112 and Si81; N121 is bonded to H129, C122 and Si79; H128 is bonded to N105.", "eV": {"r²SCAN+rVV10": -0.34, "HSE06-D3(BJ)": -0.43, "rev-vdW-DF2": -0.33, "RPBE": 0.18, "r²SCAN+rVV10 on a finer k-mesh": -0.34}, "agreement": "The slab's 3 methods with dispersion agree on the sign, and span 0.10 eV, or 29% of r²SCAN+rVV10's value. RPBE, without dispersion, has the opposite sign to r²SCAN+rVV10."}, {"quantity": "reaction energy before anything leaves", "definition": "The energy of the path's end less that of the reactants apart.", "eV": {"r²SCAN+rVV10": -0.42, "HSE06-D3(BJ)": -0.52, "rev-vdW-DF2": -0.4, "RPBE": 0.44, "ωB97M-V on a cluster": -0.49, "r²SCAN+rVV10 on a finer k-mesh": -0.42}, "agreement": "The slab's 3 methods with dispersion agree on the sign, and span 0.12 eV, or 29% of r²SCAN+rVV10's value. RPBE, without dispersion, has the opposite sign to r²SCAN+rVV10."}, {"quantity": "desorption energy of what leaves", "definition": "The energy of the products apart less that of the path's end. It includes the surface's relaxation afterwards, and no barrier to it was searched for.", "eV": {"r²SCAN+rVV10": 0.37, "HSE06-D3(BJ)": 0.38, "rev-vdW-DF2": 0.37, "RPBE": 0.09, "ωB97M-V on a cluster": 0.36, "r²SCAN+rVV10 on a finer k-mesh": 0.37}, "agreement": "The slab's 3 methods with dispersion agree on the sign, and span 0.01 eV, or 3% of r²SCAN+rVV10's value. RPBE, without dispersion, has the same sign as r²SCAN+rVV10.", "zero_point_term_to_add_eV": {"r²SCAN+rVV10": -0.05}}], "rate_constants": {"about": "log₁₀ of rates in s⁻¹ over one saddle at one site, by harmonic transition-state theory. Each takes its method's energies, and r²SCAN+rVV10's quantum vibrations of the atoms that the zero-point terms cover, with those under 50 cm⁻¹ raised to that. The spread is that of the methods with dispersion. It isn't the whole error, since tunnelling, other paths, anharmonic motion and the other atoms' entropy are left out. None is given where a barrier is too low for the theory, or from a molecule that the method binds by under 3kT. They haven't been checked against measurements, and aren't rates of growth or etching.", "tables": [{"of": "From the adsorbed complex over saddle 2. The molecule can desorb instead, so this doesn't rank gases by how readily they react.", "rates": [{"celsius": 100, "log10_per_second": {"r²SCAN+rVV10": -10.4, "HSE06-D3(BJ)": -11.3, "rev-vdW-DF2": -8.7, "RPBE": null, "ωB97M-V on a cluster": -11.1}, "spread_in_decades": 2.6}, {"celsius": 200, "log10_per_second": {"r²SCAN+rVV10": -5.4, "HSE06-D3(BJ)": -6.1, "rev-vdW-DF2": -4.1, "RPBE": null, "ωB97M-V on a cluster": -6.0}, "spread_in_decades": 2.0}, {"celsius": 300, "log10_per_second": {"r²SCAN+rVV10": -2.2, "HSE06-D3(BJ)": -2.8, "rev-vdW-DF2": -1.1, "RPBE": null, "ωB97M-V on a cluster": -2.7}, "spread_in_decades": 1.7}, {"celsius": 400, "log10_per_second": {"r²SCAN+rVV10": 0.1, "HSE06-D3(BJ)": -0.4, "rev-vdW-DF2": 1.0, "RPBE": null, "ωB97M-V on a cluster": -0.3}, "spread_in_decades": 1.4}]}, {"of": "Backwards from the path's end over saddle 2. The molecule can desorb instead, so this doesn't rank gases by how readily they react.", "rates": [{"celsius": 100, "log10_per_second": {"r²SCAN+rVV10": -6.1, "HSE06-D3(BJ)": -7.0, "rev-vdW-DF2": -4.8, "RPBE": null, "ωB97M-V on a cluster": -6.9}, "spread_in_decades": 2.2}, {"celsius": 200, "log10_per_second": {"r²SCAN+rVV10": -2.4, "HSE06-D3(BJ)": -3.2, "rev-vdW-DF2": -1.4, "RPBE": null, "ωB97M-V on a cluster": -3.0}, "spread_in_decades": 1.8}, {"celsius": 300, "log10_per_second": {"r²SCAN+rVV10": 0.0, "HSE06-D3(BJ)": -0.6, "rev-vdW-DF2": 0.8, "RPBE": null, "ωB97M-V on a cluster": -0.5}, "spread_in_decades": 1.4}, {"celsius": 400, "log10_per_second": {"r²SCAN+rVV10": 1.6, "HSE06-D3(BJ)": 1.1, "rev-vdW-DF2": 2.4, "RPBE": null, "ωB97M-V on a cluster": 1.2}, "spread_in_decades": 1.3}]}]}, "notes": ["HSE06-D3(BJ)'s exact exchange is on VASP's coarser grid (PRECFOCK = Fast). "], "states": {"about": "All of these are r²SCAN+rVV10's, unless a key names another method. An atom's number is its place in the cell, and a bonded neighbour is any atom within about 1.3 times the sum of the covalent radii, which at a saddle can be a mere contact. Energies count from the surface before the step, with any arriving gas far away. An imaginary wavenumber is from DFT's curvature along a direction that the optimiser's model gave, so its size is roughly a lower limit. Stiff vibrations are the harmonic ones above 1300 cm⁻¹, of the atoms around the reacting bonds alone. A slab's gap and edges are those of the whole thin slab at its k-points, surface states and underside included, so they aren't the material's own. Where a molecule has no bound empty level, its LUMO is a state of its box. The dipole is the whole cell's, and is positive where its positive end is on top. Bader's charges are from VASP's smooth valence density, in basins that critic2 found, and in tests lay up to 0.23 e from those of our DFT code (about 6% of Si's, and 10% of H's). Bader's charges are left out where their basins were doubtful, and on a slab with covalent bonds between like atoms, where their signs can mislead. Hirshfeld's are on another scale, and are usually several times smaller. ", "in_order": [{"state": "the surface before the step", "is": "a minimum", "lengths_Å": {"Si79–N103": 1.73}, "stiff_vibrations_per_cm": [1589, 3428, 3531], "bonded_neighbours_Å": {"Si79": "N103 1.73, N67 1.73, N65 1.73, N69 1.74", "N103": "H115 1.01, H113 1.02, Si79 1.73"}, "bader_charges_e": {"Si79": 3.09, "N103": -1.66}, "hirshfeld_charges_e": {"Si79": 0.47, "N103": -0.3}, "gap_eV": {"r²SCAN+rVV10": 4.13, "HSE06-D3(BJ)": 4.67}, "band_edges_from_the_vacuum_eV": {"r²SCAN+rVV10": {"highest_filled": -4.84, "lowest_empty": -0.72}, "HSE06-D3(BJ)": {"highest_filled": -5.52, "lowest_empty": -0.85}}, "dipole_e_Å": 0.64}, {"state": "the arriving gas", "is": "a molecule of C₆H₇N", "lengths_Å": {"N121–H128": 1.01}, "stiff_vibrations_per_cm": [1361, 1371, 1644, 3534, 3636], "bonded_neighbours_Å": {"N121": "H129 1.01, H128 1.01, C122 1.39", "H128": "N121 1.01"}, "hirshfeld_charges_e": {"N121": -0.19, "H128": 0.12}, "homo_lumo_gap_eV": {"r²SCAN+rVV10": 4.28, "HSE06-D3(BJ)": 5.05}}, {"state": "the adsorbed complex", "is": "a minimum off the path, the lowest that was found with the gas whole, which may lie at another site", "energy_eV": -0.86, "lengths_Å": {"N121–H128": 1.02, "H128–N103": 2.19, "C127–H101": 2.41}, "stiff_vibrations_per_cm": [1364, 1380, 1585, 1670, 3306, 3397, 3513, 3578], "bonded_neighbours_Å": {"H101": "N77 1.01", "N103": "H115 1.02, H113 1.02, Si79 1.74", "N121": "H129 1.01, H128 1.02, C122 1.38", "C127": "H134 1.09, C126 1.39, C122 1.40", "H128": "N121 1.02"}, "hirshfeld_charges_e": {"H101": 0.09, "N103": -0.29, "N121": -0.17, "C127": -0.06, "H128": 0.1}, "gap_eV": {"r²SCAN+rVV10": 3.64, "HSE06-D3(BJ)": 4.55}, "dipole_e_Å": 0.67}, {"state": "the path's start", "is": "a minimum", "energy_eV": -0.77, "lengths_Å": {"H128–N103": 2.01, "Si79–N121": 3.81, "N121–H128": 1.03, "Si79–N103": 1.73}}, {"state": "saddle 1", "is": "a saddle", "energy_eV": 0.72, "lengths_Å": {"H128–N103": 1.02, "Si79–N121": 2.27, "N121–H128": 2.19, "Si79–N103": 1.87}, "angles_deg": {"N121–H128–N103": 101, "Si79–N103–H128": 111, "H128–N121–Si79": 66, "N103–Si79–N121": 76}, "bonded_neighbours_Å": {"Si79": "N67 1.73, N69 1.73, N65 1.84, N103 1.87, N121 2.27", "N103": "H128 1.02, H115 1.02, H113 1.07, Si79 1.87", "N121": "H129 1.02, C122 1.36, Si79 2.27", "H128": "N103 1.02"}, "hirshfeld_charges_e": {"Si79": 0.49, "N103": -0.15, "N121": -0.24, "H128": 0.12}, "gap_eV": {"r²SCAN+rVV10": 3.31, "HSE06-D3(BJ)": 3.61}, "dipole_e_Å": 0.67}, {"state": "intermediate 1", "is": "a minimum", "energy_eV": 0.66, "lengths_Å": {"H128–N103": 1.01, "Si79–N121": 1.96, "N121–H128": 2.35, "Si79–N103": 1.9}}, {"state": "saddle 2", "is": "a saddle", "energy_eV": 0.86, "lengths_Å": {"H128–N103": 1.01, "Si79–N121": 1.83, "N121–H128": 2.54, "Si79–N103": 2.36}, "angles_deg": {"N121–H128–N103": 77, "Si79–N103–H128": 116, "H128–N121–Si79": 83, "N103–Si79–N121": 73}, "stiff_vibrations_per_cm": [1360, 1491, 1622, 1641, 3363, 3435, 3500, 3554], "bonded_neighbours_Å": {"Si79": "N69 1.76, N67 1.77, N65 1.82, N121 1.83, N103 2.36", "N103": "H128 1.01, H115 1.02, H113 1.02, Si79 2.36", "N121": "H129 1.02, C122 1.38, Si79 1.83", "H128": "N103 1.01"}, "hirshfeld_charges_e": {"Si79": 0.5, "N103": -0.19, "N121": -0.22, "H128": 0.1}, "gap_eV": {"r²SCAN+rVV10": 3.57, "HSE06-D3(BJ)": 4.11}, "dipole_e_Å": 0.75}, {"state": "the path's end", "is": "a minimum", "energy_eV": -0.42, "lengths_Å": {"H128–N103": 1.02, "Si79–N121": 1.74, "N121–H128": 3.3, "Si79–N103": 4.42}, "stiff_vibrations_per_cm": [1365, 1469, 1650, 1679, 3283, 3483, 3512, 3545], "bonded_neighbours_Å": {"Si79": "N69 1.72, N65 1.72, N67 1.73, N121 1.74", "N103": "H115 1.02, H128 1.02, H113 1.03", "N121": "H129 1.01, C122 1.38, Si79 1.74", "H128": "N103 1.02"}, "hirshfeld_charges_e": {"Si79": 0.47, "N103": -0.26, "N121": -0.2, "H128": 0.1}, "gap_eV": {"r²SCAN+rVV10": 3.78, "HSE06-D3(BJ)": 4.2}, "dipole_e_Å": 0.68}, {"state": "the surface after the step", "is": "a minimum", "lengths_Å": {"Si79–N121": 1.75}, "stiff_vibrations_per_cm": [1332, 1463, 3494], "bonded_neighbours_Å": {"Si79": "N69 1.72, N65 1.73, N67 1.73, N121 1.75", "N121": "H129 1.02, C122 1.40, Si79 1.75"}, "hirshfeld_charges_e": {"Si79": 0.47, "N121": -0.2}, "gap_eV": {"r²SCAN+rVV10": 4.01, "HSE06-D3(BJ)": 4.46}, "band_edges_from_the_vacuum_eV": {"r²SCAN+rVV10": {"highest_filled": -4.92, "lowest_empty": -0.91}, "HSE06-D3(BJ)": {"highest_filled": -5.41, "lowest_empty": -0.95}}, "dipole_e_Å": 0.49}, {"state": "the leaving gas", "is": "a molecule of NH₃", "lengths_Å": {"H128–N103": 1.01}, "stiff_vibrations_per_cm": [1661, 1665, 3448, 3570, 3572], "bonded_neighbours_Å": {"N103": "H113 1.01, H115 1.01, H128 1.01", "H128": "N103 1.01"}, "bader_charges_e": {"N103": -1.22, "H128": 0.41}, "hirshfeld_charges_e": {"N103": -0.3, "H128": 0.1}, "homo_lumo_gap_eV": {"r²SCAN+rVV10": 6.21, "HSE06-D3(BJ)": 6.76}}]}, "structures": {"about": "Positions in Å of the reacting groups and the atoms that hold them, with the vacuum along +z. The slab is periodic in its plane, so two bonded atoms may be printed a cell apart. The minima and saddles are r²SCAN+rVV10's.", "the path's start": "N65 0.27 8.04 12.16; N67 2.96 8.87 12.38; N69 0.76 10.78 12.39; Si79 1.33 9.22 12.87; N103 1.34 9.21 14.60; H113 0.41 9.40 14.98; H115 1.73 8.35 14.98; N121 3.31 11.42 15.27; C122 2.91 12.61 15.85; C123 3.72 13.28 16.78; C124 3.31 14.49 17.34; C125 2.09 15.06 16.99; C126 1.29 14.41 16.05; C127 1.69 13.21 15.48; H128 2.57 10.73 15.05; H129 4.09 10.98 15.74; H130 4.68 12.85 17.06; H131 3.96 14.98 18.06; H132 1.78 16.00 17.43; H133 0.35 14.85 15.74; H134 1.08 12.72 14.73", "saddle 1": "N65 0.31 8.09 12.15; N67 2.97 8.85 12.38; N69 0.74 10.80 12.40; Si79 1.41 9.31 12.98; N103 0.77 8.69 14.62; H113 -0.07 9.34 14.79; H115 0.48 7.72 14.57; N121 2.62 10.48 14.51; C122 2.75 11.61 15.25; C123 3.90 11.85 16.07; C124 4.05 13.01 16.80; C125 3.10 14.02 16.77; C126 1.97 13.83 15.97; C127 1.79 12.66 15.24; H128 1.46 8.83 15.35; H129 3.46 9.91 14.63; H130 4.67 11.08 16.11; H131 4.94 13.12 17.42; H132 3.21 14.93 17.36; H133 1.21 14.60 15.91; H134 0.93 12.58 14.58", "saddle 2": "N65 0.30 8.11 12.13; N67 2.95 8.83 12.38; N69 0.76 10.77 12.39; Si79 1.37 9.26 13.04; N103 0.56 7.79 14.70; H113 -0.20 8.40 14.99; H115 0.19 6.91 14.35; N121 1.95 9.90 14.66; C122 2.40 11.09 15.17; C123 3.62 11.10 15.90; C124 4.10 12.25 16.51; C125 3.41 13.45 16.42; C126 2.22 13.47 15.70; C127 1.72 12.33 15.09; H128 1.19 7.61 15.47; H129 2.51 9.14 15.04; H130 4.18 10.17 15.99; H131 5.04 12.19 17.07; H132 3.77 14.34 16.93; H133 1.65 14.39 15.62; H134 0.80 12.40 14.52", "the path's end": "N65 0.27 8.03 12.17; N67 2.95 8.87 12.38; N69 0.76 10.78 12.39; Si79 1.32 9.21 12.84; N103 -2.19 8.00 15.24; H113 -1.73 8.90 15.01; H115 -2.83 8.20 16.01; N121 1.20 9.05 14.57; C122 1.84 9.79 15.55; C123 2.11 9.22 16.81; C124 2.74 9.95 17.80; C125 3.11 11.28 17.59; C126 2.84 11.85 16.35; C127 2.21 11.13 15.35; H128 -1.46 7.41 15.64; H129 1.11 8.08 14.85; H130 1.82 8.19 16.99; H131 2.93 9.48 18.76; H132 3.60 11.85 18.37; H133 3.09 12.89 16.16; H134 1.97 11.61 14.41"}, "run_times": ["search for the step's paths with the learned potential PET-MAD and D3(BJ) (134 atoms): 5,887 s on 16 vCPUs (Intel Xeon).", "first guesses at the step's saddles with the learned potential PET-MAD and D3(BJ) (134 atoms): 431 s on 16 vCPUs (Intel Xeon).", "searches for saddles and their ends with a learned potential, and not DFT, 3 runs (134 atoms): 26 to 283 s each on one shared H100.", "relaxations with a learned potential, and not DFT, 2 runs (130 to 134 atoms): 29 to 41 s each on one shared H100.", "checks of the proposed structures with the learned potential PET-MAD and D3(BJ), 2 runs (134 atoms): 60 to 457 s each on 8 vCPUs (Intel Xeon).", "search for the lowest product with the learned potential PET-MAD and D3(BJ) (134 atoms): 912 s on 16 vCPUs (AMD EPYC).", "single points of a molecule or a capped cluster in HSE06-D3(BJ), ωB97M-V, r²SCAN+rVV10, in a triple-zeta basis, in PySCF, 3 runs (4 to 14 atoms): 8 to 64 s each on 8 vCPUs (AMD EPYC).", "single points of a molecule or a capped cluster in HSE06-D3(BJ), ωB97M-V, r²SCAN+rVV10, in a triple-zeta basis, in PySCF, 5 runs (23 to 27 atoms): 168 to 210 s each on 16 vCPUs (AMD EPYC)."]}